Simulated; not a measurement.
{"formula": "Ca2Mg3Ir2Ga", "space_group": "Cm", "property": "Bader charges", "method": {"name": "r²SCAN, with Bader's analysis of the density", "program": "our DFT code", "known_error": "In our tests on over 100 crystals, our DFT code's and VASP's mean charges of an element differed by 0.01 e in the median, and by about 0.3 e at most, in perchlorates, where our DFT code's match a calculation with all the electrons."}, "notes": ["Sites are numbered by element in the order of the structure's list, and are given only where an element's atoms differ by 0.05 e or more.", "A Bader charge is not an oxidation state: in a salt it's usually smaller, and in an alloy it also counts how the atoms share the space.", "Our own script averages the atoms' charges, and gives any maximum of the density on a bond between two like atoms of a non-metal or metalloid to those atoms.", "Electrons between the atoms, as in an electride, count as an atom's unless the density has a maximum there.", "The values leave out spin–orbit coupling."], "structure": {"cell": {"a": 10.432, "b": 4.215, "c": 7.767, "beta": 91.33}, "sites": [["Ca", "2a", 0, 0, 0], ["Ca", "2a", 0.1171, 0, 0.5228], ["Mg", "2a", 0.3931, 0, 0.3147], ["Mg", "2a", 0.4019, 0, 0.6952], ["Mg", "2a", 0.7182, 0, 0.1935], ["Ir", "2a", 0.2804, 0, 0.989], ["Ir", "2a", 0.8242, 0, 0.5167], ["Ga", "2a", 0.7257, 0, 0.8165]], "relaxed_in": "r²SCAN", "starting_structure": "a calculated one from the Open Quantum Materials Database"}, "values": {"mean_charges_e": {"Ca": 1.34, "Mg": 1.25, "Ir": -3.12, "Ga": -0.2}, "charges_of_unlike_sites_e": {"Mg1": 1.19, "Mg2": 1.35, "Mg3": 1.21, "Ir1": -2.89, "Ir2": -3.34}, "mean_basin_volumes_Å3": {"Ca": 15.0, "Mg": 10.6, "Ir": 43.1, "Ga": 22.7}}, "ground_state": {"method": "r²SCAN", "program": "our DFT code", "energy_above_hull_meV_per_atom": 37, "magnetic_order": "none"}, "run_times": {"this_property": ["Our DFT code, r²SCAN single point with Bader charges (8 atoms, 540 k-points): 17 s on 16 vCPUs (AMD EPYC)."]}}